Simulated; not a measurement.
{"case": "Al in place of Si at the interface of C49-TiSi₂(021) on Si(110)", "method": "The results below are calculated by density functional theory, and not measured. Each follows the name of its functional. The learned potential PET-MAD relaxed 305 starting structures. From its lowest and displacements of the best, r²SCAN in our DFT code (PAW, 500 eV, Gaussian smearing of 0.1 eV) relaxed 30 to 0.02 eV/Å on a shifted 3×3 k-mesh, and gave the listed sites' values on 5×5. The slab has a dipole correction. Its two ends are held, at the distance that PET-MAD's relaxation or else the clean cell gave, unless r²SCAN's stress across it was over 0.3 GPa and so reset that. HSE06, also in our DFT code, ran on the whole cell at r²SCAN's structures. Its value is its difference from r²SCAN on 3×3, added to r²SCAN's. Taking that on 2×2 instead moves the energies and shifts that are given by up to 0.02 eV. For 5 of HSE06's sites our DFT code warned that a state with a gap or unpaired electrons might lie lower, which wasn't pursued. Band edges are the bulk crystal's in the same functional, placed in the cell by the potential at its atoms. For the lower density, only each region's lowest site, and any undistorted rival of a distorted one, were relaxed again by r²SCAN in a wider cell, with spin where they had it and values on 2×3. The meshes leave a change of under about 0.03 eV between the densities unresolved. A site has spin only where a moment is given. Nothing has spin–orbit coupling.", "check_against_measurements": "This method failed its check against measurements: r²SCAN missed 14 segregation and partition energies at silicides and germanides by 0.46 eV (root mean square), against 0.28 eV for guessing zero, though nearly all of those rest on one study each and about half weren't at equilibrium. Its shifts at the lowest site missed 22 measured changes in the effective barrier, mostly at unknown densities of dopant, by 0.26 eV, against 0.29 eV for guessing no change, and had the right sign for only 11 of the 15 that were 0.1 eV or more. No measurement tested the segregation energy from the semiconductor's interior, which site is lowest, the barriers themselves, or any value in HSE06 or at the lower density.", "numerical_checks": "In 24 cases at contacts, r²SCAN single points in VASP came within 0.08 eV of our DFT code's for one segregation energy each and any shift, and a finer k-mesh moved those by up to 0.04 eV. A longer search found no lower site for that energy but for a form of Se in Si that only a dense sheet can take. A slab thinner by a fifth moved four dopants' energies at one contact by up to 0.07 eV from the semiconductor's interior and 0.13 eV from the metal's.", "limits": "This is one ordered interface at 0 K, with one dopant atom in each cell. It has no steps, dislocations, vacancies, clusters or second phases, which can dominate a real sample, and nothing tests whether so much of the dopant would dissolve.", "interface": "Calculated figures here are r²SCAN's, unless another method is named. C49-TiSi₂ (space group Cmcm, with a = 3.53, b = 13.52 and c = 3.57 Å before straining) is laid with its (021) face on Si(110), and its [−1 0 0] direction along the semiconductor's [0 0 1]. The semiconductor has r²SCAN's own lattice, and the contact is strained to fit it, by +2.9% along that direction and +0.8% across it. That leaves it under a mean tension of 3.5 GPa, which a relaxed film lacks. That stress lowers a dopant's energy inside the contact by about 0.11 eV for each 5 Å³ that it adds, and does the opposite for one that shrinks the crystal. This orientation was picked because it fits a small cell, and needn't be the one in which a real film grows. The Si ends in a plane of 8 Si. The next plane has 1 Si, and the one over it 3 Si. The bonds from the semiconductor to the contact, up to 1.2 times the sum of the covalent radii, are 12 Si–Ti of 2.58 to 3.14 Å and 5 Si–Si of 2.30 to 2.45 Å. The slab has 29 Å of the semiconductor under 16 Å of the contact. The contact's far face is held on the strained crystal's sites, and is bare. Hydrogen closes every bond of the semiconductor's far face. The learned potential PET-MAD searched over where each crystal ends and how the two lie, with single atoms of Ti and Si added or removed, and r²SCAN relaxed 10 of its lowest structures. The lowest of those was taken. Short anneals with that potential then found no lower arrangement of the same atoms. The search may have missed a lower structure, and kept only abrupt ones, so any mixing or further reaction of the two crystals is left out. The structure wasn't compared with a measured one.", "definitions": "The segregation energy is that of the cell with Al on the lowest site found at the interface, less that with it on the lowest found in one side's interior, both in place of Si. It is negative where the dopant prefers the interface, which reaches from about 4.9 Å under the boundary to 3.2 Å over it. The boundary is the height at which Si, below, meets C49-TiSi₂. The energies in sites count from that lowest site at the interface. Every cell is neutral and has one dopant, so in an interior too the dopants form a sheet. Its carriers can pass to the other side, 1 to 2 nm away, so that reference isn't a bulk crystal's at a set Fermi level. The shift is the doped cell's barrier for electrons less the clean cell's, from the electrostatic potential at the deep atoms of each side, so that it includes any band bending in the first 1 to 2 nm. The barrier for holes changes by as much the other way. A barrier lies between the Fermi level and a band edge of bulk Si, and is negative where the Fermi level is in that band. Al was also tried in place of Ti or as an interstitial, with DFT only where the potential put that near the lowest. Sites that replace different atoms are compared at the chemical potentials that the crystals Si and TiSi₂ set.", "warnings": ["In r²SCAN the fit leaves C49-TiSi₂ under a mean tension of 3.5 GPa, which can move a misfitting dopant's energy there by tenths of an eV from a relaxed film's.", "Some of these results are doubtful; see the notes after them."], "dopant_density_in_1e14_per_cm2": 1.19, "segregation_energy_eV": {"from the interior of Si": {"r2SCAN": -1.18, "HSE06": -1.41}, "from the interior of C49-TiSi₂": {"r2SCAN": -0.04, "HSE06": -0.13}}, "electron_barrier_shift_eV": {"r2SCAN": 0.11, "HSE06": 0.13}, "lowest_site_at_the_interface": {"relaxed_in": "r2SCAN", "place": "the first atomic layer of Si", "sort": "in place of Si", "height_over_the_boundary_A": -0.8, "neighbours": "4 Si at 2.42 to 2.54 Å and 2 Ti at 2.95 to 2.97 Å", "replaces_atom": 137}, "partition_energy_eV": {"inside C49-TiSi₂ less inside Si": {"r2SCAN": -1.15, "HSE06": -1.28}}, "barriers_eV": {"r2SCAN": {"clean": {"for electrons": 0.41, "for holes": 0.37}, "doped": {"for electrons": 0.52, "for holes": 0.26}}, "HSE06": {"clean": {"for electrons": 0.56, "for holes": 0.59}, "doped": {"for electrons": 0.69, "for holes": 0.46}}}, "at_a_lower_density_in_r2SCAN": {"dopant_density_in_1e14_per_cm2": 0.6, "segregation_energy_eV": {"from the interior of Si": -1.16, "from the interior of C49-TiSi₂": -0.05}, "electron_barrier_shift_eV": 0.05, "neighbours_at_the_interface": "4 Si at 2.42 to 2.54 Å and 2 Ti at 2.95 to 2.97 Å"}, "sites": [{"relaxed_in": "r2SCAN", "place": "the interior of Si", "sort": "in place of Si", "height_over_the_boundary_A": -16.2, "neighbours": "4 Si at 2.42 to 2.44 Å", "replaces_atom": 59, "counts_as_the_interface": false, "energy_eV": {"r2SCAN": 1.18, "HSE06": 1.41}, "raises_the_upper_ends_levels_against_the_lowers_by_eV": {"r2SCAN": -0.47}}, {"relaxed_in": "r2SCAN", "place": "the fifth atomic layer of Si", "sort": "in place of Si", "height_over_the_boundary_A": -8.5, "neighbours": "4 Si at 2.42 to 2.44 Å", "replaces_atom": 68, "counts_as_the_interface": false, "energy_eV": {"r2SCAN": 1.06}, "raises_the_upper_ends_levels_against_the_lowers_by_eV": {"r2SCAN": -0.42}}, {"relaxed_in": "r2SCAN", "place": "the third atomic layer of Si", "sort": "in place of Si", "height_over_the_boundary_A": -4.6, "neighbours": "4 Si at 2.42 to 2.47 Å", "replaces_atom": 113, "counts_as_the_interface": true, "energy_eV": {"r2SCAN": 0.82, "HSE06": 0.93}, "electron_barrier_shift_eV": {"r2SCAN": 0.38, "HSE06": 0.54}}, {"relaxed_in": "r2SCAN", "place": "the first atomic layer of Si", "sort": "in place of Si", "height_over_the_boundary_A": -1.0, "neighbours": "4 Si at 2.41 to 2.79 Å and 1 Ti at 2.95 Å", "replaces_atom": 130, "counts_as_the_interface": true, "energy_eV": {"r2SCAN": 0.17}, "electron_barrier_shift_eV": {"r2SCAN": 0.02}}, {"relaxed_in": "r2SCAN", "place": "the first atomic layer of Si", "sort": "in place of Si", "height_over_the_boundary_A": -0.8, "neighbours": "4 Si at 2.42 to 2.54 Å and 2 Ti at 2.95 to 2.97 Å", "replaces_atom": 137, "counts_as_the_interface": true, "energy_eV": {"r2SCAN": 0.0, "HSE06": 0.0}, "electron_barrier_shift_eV": {"r2SCAN": 0.11, "HSE06": 0.13}}, {"relaxed_in": "r2SCAN", "place": "the first atomic layer of Si", "sort": "in place of Si", "height_over_the_boundary_A": -0.7, "neighbours": "3 Si at 2.44 to 2.53 Å and 1 Ti at 2.75 Å", "replaces_atom": 124, "counts_as_the_interface": true, "energy_eV": {"r2SCAN": 0.15}, "electron_barrier_shift_eV": {"r2SCAN": 0.04}}, {"relaxed_in": "r2SCAN", "place": "the fourth atomic layer of C49-TiSi₂", "sort": "in place of Si", "height_over_the_boundary_A": 2.3, "neighbours": "4 Si at 2.48 to 2.58 Å and 4 Ti at 2.75 to 2.82 Å", "replaces_atom": 168, "counts_as_the_interface": true, "energy_eV": {"r2SCAN": 0.1, "HSE06": 0.16}, "electron_barrier_shift_eV": {"r2SCAN": 0.01, "HSE06": 0.02}}, {"relaxed_in": "r2SCAN", "place": "the interior of C49-TiSi₂", "sort": "in place of Si", "height_over_the_boundary_A": 8.6, "neighbours": "4 Si at 2.56 to 2.57 Å and 4 Ti at 2.70 to 2.76 Å", "replaces_atom": 198, "counts_as_the_interface": false, "energy_eV": {"r2SCAN": 0.04, "HSE06": 0.13}}], "change_in_an_electrons_potential_energy": {"about": "In r²SCAN, with the dopant on that lowest site: the median over the other atoms in slices of 4 Å, against the deep atoms of Si.", "height_over_the_boundary_A": [-30, -27, -22, -17, -13, -9, -6, -2, 2, 6, 10, 14, 16], "eV": [0.0, 0.0, 0.0, 0.0, 0.0, 0.0, 0.0, -0.02, -0.1, -0.1, -0.1, -0.11, -0.11]}, "structures": {"about": "Cartesian positions in Å, both relaxed in r²SCAN. The doped one has the lowest site at the interface, and began from PET-MAD's relaxed structure. Atoms count from 1.", "cell": [[7.6993, 5.4442, 0.0], [-7.6993, 5.4442, 0.0], [0.0, 0.0, 60.3723]], "boundary_z": 37.36, "held_atoms": [1, 2, 3, 4, 13, 14, 15, 16, 25, 26, 27, 28, 37, 38, 39, 40, 49, 50, 51, 52, 53, 54, 55, 56, 190, 191, 193, 194, 208, 209, 211, 212, 226, 227, 229, 230], "clean": ["Si -1.937 8.172 7.717", "Si -3.861 4.068 7.717", "Si 7.688 5.440 9.626", "Si -1.936 6.799 9.626", "Si 1.914 2.717 11.548", "Si -0.011 9.523 11.548", "Si 3.839 5.439 13.472", "Si 1.914 1.356 13.472", "Si -1.936 2.718 15.397", "Si 3.839 4.078 15.397", "Si -0.010 5.439 17.322", "Si 5.764 6.801 17.322", "Si 1.913 2.728 7.717", "Si -0.012 9.512 7.717", "Si 3.838 5.440 9.626", "Si 1.913 1.355 9.626", "Si -1.936 2.718 11.548", "Si 3.838 4.078 11.548", "Si -0.011 5.439 13.473", "Si 5.763 6.801 13.472", "Si 1.914 8.162 15.396", "Si -0.011 4.079 15.397", "Si -3.860 5.440 17.321", "Si 1.914 6.800 17.321", "Si 1.913 8.172 7.717", "Si -0.012 4.067 7.717", "Si -3.861 5.440 9.626", "Si 1.913 6.799 9.626", "Si -1.936 8.162 11.548", "Si -3.861 4.078 11.548", "Si 7.688 5.439 13.471", "Si -1.936 6.801 13.472", "Si 1.914 2.718 15.397", "Si -0.011 9.523 15.396", "Si 3.839 5.439 17.322", "Si 1.914 1.357 17.322", "Si -1.937 2.728 7.717", "Si 3.838 4.068 7.717", "Si -0.011 5.440 9.626", "Si 5.763 6.800 9.626", "Si 1.914 8.162 11.548", "Si -0.011 4.078 11.548", "Si -3.861 5.439 13.472", "Si 1.914 6.801 13.472", "Si -1.935 8.162 15.397", "Si -3.860 4.079 15.397", "Si 7.689 5.440 17.320", "Si -1.935 6.801 17.322", "H -1.936 7.305 6.500", "H -3.862 4.935 6.500", "H 1.913 1.861 6.501", "H -0.012 10.379 6.500", "H 1.913 7.305 6.500", "H -0.012 4.935 6.501", "H -1.936 1.861 6.501", "H 3.838 4.935 6.501", "Si 1.914 8.162 19.245", "Si -0.010 4.079 19.248", "Si -3.860 5.440 21.171", "Si 1.915 6.800 21.169", "Si -1.934 8.161 23.096", "Si -3.860 4.079 23.096", "Si 7.689 5.441 25.011", "Si -1.935 6.800 25.022", "Si 1.916 2.719 26.953", "Si -0.009 9.522 26.929", "Si 3.842 5.436 28.877", "Si 1.915 1.363 28.883", "Si -1.944 2.722 30.797", "Si 3.851 4.063 30.800", "Si -1.935 8.162 19.246", "Si -3.860 4.079 19.246", "Si 7.689 5.440 21.167", "Si -1.935 6.800 21.171", "Si 1.915 2.718 23.099", "Si -0.010 9.523 23.089", "Si 3.841 5.439 25.023", "Si 1.915 1.358 25.025", "Si -1.938 2.720 26.947", "Si 3.841 4.078 26.949", "Si -0.011 5.435 28.881", "Si 5.762 6.803 28.871", "Si 1.909 8.163 30.771", "Si -0.017 4.080 30.818", "Si -1.935 2.718 19.246", "Si 3.840 4.079 19.247", "Si -0.010 5.439 21.173", "Si 5.764 6.801 21.171", "Si 1.915 8.162 23.092", "Si -0.010 4.079 23.099", "Si -3.861 5.440 25.021", "Si 1.915 6.799 25.016", "Si -1.934 8.160 26.947", "Si -3.862 4.082 26.947", "Si 7.690 5.448 28.841", "Si -1.933 6.797 28.873", "Si 1.913 2.721 30.821", "Si -0.007 9.532 30.751", "Si 1.915 2.718 19.247", "Si -0.010 9.523 19.244", "Si 3.840 5.439 21.172", "Si 1.915 1.357 21.173", "Si -1.935 2.718 23.096", "Si 3.840 4.078 23.097", "Si -0.010 5.439 25.026", "Si 5.764 6.802 25.021", "Si 1.916 8.160 26.937", "Si -0.010 4.077 26.953", "Si -3.863 5.441 28.875", "Si 1.915 6.795 28.858", "Si -1.920 8.156 30.798", "Si -3.868 4.080 30.800", "Si -0.016 5.416 32.767", "Si -1.931 1.365 32.726", "Si 1.970 8.216 34.485", "Si 0.027 4.072 34.738", "Si -3.828 5.177 36.768", "Si 1.849 7.325 36.621", "Si -3.853 5.446 32.722", "Si 1.914 6.763 32.666", "Si -2.017 8.195 34.639", "Si -3.829 4.114 34.658", "Si 0.054 10.661 36.359", "Si -2.172 6.932 36.632", "Si -0.839 9.582 38.281", "Si 3.836 5.439 32.712", "Si 1.926 1.373 32.760", "Si -1.928 2.738 34.653", "Si 3.776 4.157 34.702", "Si 0.058 5.795 36.368", "Si -1.783 1.261 36.507", "Si -0.927 5.861 38.452", "Si -0.009 0.020 32.652", "Si -1.951 6.802 32.733", "Si 1.923 2.638 34.775", "Si -0.028 9.418 34.446", "Si 3.695 5.748 36.577", "Si -5.761 6.617 36.711", "Si -0.884 2.389 38.343", "Si 3.460 3.811 37.837", "Ti -5.907 4.203 38.712", "Ti -2.708 4.162 39.197", "Si 3.177 4.163 40.140", "Si -0.045 4.115 39.810", "Ti -4.298 4.145 41.910", "Ti -1.010 4.147 42.243", "Si 5.409 4.145 40.952", "Si 4.766 4.153 43.231", "Si 1.624 4.154 42.867", "Si 0.838 9.595 41.258", "Si -0.685 9.585 44.054", "Si -5.241 4.147 44.416", "Ti 1.734 5.842 38.792", "Ti 5.031 5.885 39.145", "Si -4.489 6.006 39.908", "Si -0.051 0.528 39.714", "Ti 3.397 5.990 41.942", "Ti 6.713 5.953 42.242", "Si -2.392 5.982 40.961", "Si -2.950 5.960 43.251", "Si -6.068 5.946 42.853", "Si 0.809 5.967 41.312", "Si -0.700 5.972 44.057", "Si 2.452 5.966 44.427", "Ti 1.697 2.385 38.980", "Ti -2.565 7.814 39.154", "Si 3.210 7.746 39.802", "Si 0.053 7.771 39.653", "Ti -4.312 7.763 41.951", "Ti -0.957 7.783 42.200", "Si -2.394 2.307 40.921", "Si -2.949 2.338 43.232", "Si 1.637 7.789 42.833", "Si 0.769 2.312 41.362", "Si -0.705 2.331 44.064", "Si 2.441 2.332 44.429", "Ti -2.641 4.148 45.071", "Ti 0.670 4.152 45.345", "Si -1.275 9.592 46.350", "Si 3.281 4.152 45.997", "Ti -0.986 4.150 48.174", "Ti 2.315 4.150 48.453", "Si 0.960 9.592 47.187", "Si 0.353 9.594 49.489", "Si 4.948 4.151 49.139", "Si -3.594 4.150 47.578", "Ti 0.708 4.150 51.285", "Ti 3.945 4.150 51.566", "Si -5.113 4.150 50.340", "Si -5.576 4.150 52.676", "Si -1.013 9.594 52.303", "Si -1.942 4.149 50.745", "Si -3.331 4.150 53.500", "Si -0.195 4.150 53.872", "Ti 5.056 5.967 45.069", "Ti 0.673 0.514 45.343", "Si -1.281 5.969 46.355", "Si -4.418 5.962 45.999", "Ti 6.713 5.965 48.174", "Ti -5.383 5.964 48.455", "Si 0.956 5.967 47.187", "Si 0.351 5.966 49.490", "Si -2.754 5.965 49.140", "Si 4.107 5.963 47.577", "Ti 0.708 0.521 51.285", "Ti -3.752 5.963 51.568", "Si 2.586 5.966 50.338", "Si 2.124 5.965 52.676", "Si -1.013 5.965 52.303", "Si 5.756 5.965 50.746", "Si 4.368 5.965 53.500", "Si -0.195 0.521 53.872", "Ti -2.647 7.779 45.061", "Ti 0.677 7.780 45.339", "Si -1.287 2.333 46.361", "Si 3.283 7.781 45.998", "Ti -0.986 7.781 48.173", "Ti 2.317 7.780 48.454", "Si 0.953 2.332 47.187", "Si 0.351 2.336 49.490", "Si -2.751 2.336 49.141", "Si -3.595 7.779 47.579", "Ti 0.707 7.780 51.285", "Ti 3.947 7.779 51.566", "Si 2.587 2.335 50.339", "Si 2.124 2.336 52.676", "Si -1.013 2.336 52.303", "Si -1.943 7.779 50.749", "Si -3.331 7.780 53.500", "Si -0.195 7.780 53.872"], "doped": ["Si -1.937 8.172 7.710", "Si -3.861 4.068 7.710", "Si 7.688 5.440 9.619", "Si -1.936 6.799 9.619", "Si 1.914 2.716 11.542", "Si -0.011 9.521 11.541", "Si 3.840 5.437 13.466", "Si 1.915 1.354 13.466", "Si -1.934 2.714 15.391", "Si 3.841 4.075 15.391", "Si -0.009 5.435 17.317", "Si 5.766 6.796 17.316", "Si 1.913 2.728 7.711", "Si -0.012 9.512 7.710", "Si 3.838 5.440 9.619", "Si 1.913 1.355 9.619", "Si -1.935 2.716 11.542", "Si 3.839 4.077 11.541", "Si -0.010 5.437 13.467", "Si 5.764 6.798 13.466", "Si 1.916 8.158 15.391", "Si -0.009 4.075 15.391", "Si -3.858 5.435 17.316", "Si 1.916 6.796 17.315", "Si 1.913 8.172 7.710", "Si -0.012 4.067 7.711", "Si -3.861 5.440 9.619", "Si 1.913 6.799 9.619", "Si -1.935 8.160 11.542", "Si -3.860 4.077 11.541", "Si 7.689 5.437 13.465", "Si -1.935 6.798 13.466", "Si 1.916 2.714 15.392", "Si -0.009 9.519 15.390", "Si 3.841 5.435 17.316", "Si 1.916 1.352 17.316", "Si -1.937 2.728 7.711", "Si 3.838 4.068 7.711", "Si -0.011 5.440 9.620", "Si 5.763 6.800 9.619", "Si 1.914 8.160 11.542", "Si -0.010 4.077 11.542", "Si -3.860 5.437 13.466", "Si 1.915 6.798 13.466", "Si -1.934 8.158 15.391", "Si -3.859 4.075 15.391", "Si 7.691 5.435 17.314", "Si -1.933 6.796 17.316", "H -1.936 7.305 6.494", "H -3.862 4.935 6.494", "H 1.913 1.861 6.494", "H -0.012 10.379 6.493", "H 1.913 7.305 6.494", "H -0.012 4.935 6.494", "H -1.936 1.861 6.494", "H 3.838 4.935 6.494", "Si 1.917 8.156 19.240", "Si -0.008 4.073 19.242", "Si -3.857 5.433 21.167", "Si 1.918 6.793 21.165", "Si -1.931 8.153 23.092", "Si -3.857 4.071 23.091", "Si 7.693 5.431 25.006", "Si -1.931 6.790 25.017", "Si 1.921 2.708 26.949", "Si -0.005 9.512 26.924", "Si 3.847 5.425 28.867", "Si 1.920 1.352 28.879", "Si -1.941 2.710 30.797", "Si 3.858 4.056 30.790", "Si -1.933 8.155 19.241", "Si -3.858 4.073 19.241", "Si 7.692 5.433 21.162", "Si -1.932 6.793 21.166", "Si 1.918 2.710 23.095", "Si -0.007 9.514 23.084", "Si 3.845 5.430 25.016", "Si 1.919 1.348 25.020", "Si -1.933 2.709 26.944", "Si 3.846 4.067 26.941", "Si -0.005 5.423 28.878", "Si 5.767 6.791 28.869", "Si 1.919 8.152 30.776", "Si -0.009 4.063 30.811", "Si -1.933 2.712 19.242", "Si 3.842 4.073 19.241", "Si -0.007 5.432 21.168", "Si 5.767 6.794 21.166", "Si 1.918 8.153 23.089", "Si -0.007 4.070 23.094", "Si -3.857 5.430 25.018", "Si 1.919 6.790 25.013", "Si -1.929 8.150 26.943", "Si -3.858 4.070 26.944", "Si 7.695 5.435 28.838", "Si -1.928 6.784 28.868", "Si 1.922 2.709 30.816", "Si -0.004 9.514 30.745", "Si 1.917 2.712 19.242", "Si -0.008 9.517 19.238", "Si 3.843 5.432 21.166", "Si 1.918 1.350 21.168", "Si -1.932 2.710 23.092", "Si 3.844 4.070 23.091", "Si -0.006 5.429 25.021", "Si 5.768 6.793 25.018", "Si 1.919 8.149 26.937", "Si -0.005 4.067 26.948", "Si -3.858 5.430 28.871", "Si 1.920 6.784 28.860", "Si -1.917 8.141 30.794", "Si -3.862 4.072 30.798", "Si 0.000 5.411 32.750", "Si -1.929 1.358 32.731", "Si 1.979 8.198 34.504", "Si 0.057 4.097 34.731", "Si -3.837 5.159 36.770", "Si 1.716 7.498 36.710", "Si -3.849 5.435 32.723", "Si 1.933 6.750 32.673", "Si -2.005 8.178 34.628", "Si -3.818 4.098 34.657", "Si 0.063 10.670 36.349", "Si -2.196 6.926 36.638", "Si -0.835 9.597 38.269", "Si 3.847 5.408 32.716", "Si 1.920 1.353 32.753", "Si -1.895 2.750 34.654", "Si 3.784 4.120 34.708", "Si 0.065 5.848 36.363", "Si -1.747 1.294 36.524", "Si -0.928 5.872 38.438", "Si -0.013 0.009 32.638", "Si -1.939 6.784 32.729", "Si 1.930 2.623 34.756", "Si -0.018 9.415 34.437", "Al 3.621 5.896 36.519", "Si -5.751 6.614 36.715", "Si -0.840 2.404 38.341", "Si 3.455 3.865 37.830", "Ti -5.912 4.204 38.693", "Ti -2.705 4.165 39.191", "Si 3.187 4.171 40.139", "Si -0.040 4.126 39.802", "Ti -4.297 4.153 41.907", "Ti -1.009 4.157 42.236", "Si 5.408 4.161 40.952", "Si 4.770 4.163 43.232", "Si 1.625 4.163 42.864", "Si 0.840 9.602 41.253", "Si -0.682 9.594 44.052", "Si -5.237 4.155 44.413", "Ti 1.740 5.855 38.794", "Ti 5.045 5.900 39.127", "Si -4.486 6.011 39.914", "Si -0.039 0.540 39.711", "Ti 3.399 5.997 41.942", "Ti 6.718 5.961 42.237", "Si -2.389 5.993 40.954", "Si -2.947 5.969 43.248", "Si -6.066 5.956 42.851", "Si 0.811 5.981 41.309", "Si -0.696 5.980 44.054", "Si 2.454 5.974 44.427", "Ti 1.722 2.401 38.978", "Ti -2.575 7.836 39.144", "Si 3.222 7.748 39.798", "Si 0.042 7.785 39.649", "Ti -4.306 7.776 41.953", "Ti -0.958 7.795 42.197", "Si -2.385 2.316 40.917", "Si -2.945 2.345 43.228", "Si 1.638 7.797 42.830", "Si 0.778 2.328 41.358", "Si -0.702 2.339 44.062", "Si 2.443 2.340 44.427", "Ti -2.639 4.154 45.069", "Ti 0.672 4.159 45.343", "Si -1.272 9.598 46.349", "Si 3.283 4.159 45.996", "Ti -0.984 4.155 48.173", "Ti 2.317 4.154 48.453", "Si 0.962 9.597 47.185", "Si 0.354 9.597 49.487", "Si 4.949 4.155 49.138", "Si -3.591 4.155 47.575", "Ti 0.709 4.152 51.285", "Ti 3.945 4.152 51.565", "Si -5.112 4.152 50.339", "Si -5.576 4.150 52.676", "Si -1.013 9.594 52.304", "Si -1.941 4.152 50.744", "Si -3.331 4.150 53.500", "Si -0.195 4.150 53.872", "Ti 5.060 5.976 45.069", "Ti 0.676 0.521 45.343", "Si -1.278 5.974 46.353", "Si -4.415 5.969 45.998", "Ti 6.716 5.970 48.173", "Ti -5.381 5.969 48.454", "Si 0.958 5.973 47.186", "Si 0.352 5.969 49.489", "Si -2.752 5.969 49.138", "Si 4.108 5.969 47.576", "Ti 0.708 0.523 51.284", "Ti -3.752 5.965 51.566", "Si 2.586 5.969 50.338", "Si 2.124 5.965 52.676", "Si -1.013 5.965 52.304", "Si 5.757 5.968 50.746", "Si 4.368 5.965 53.500", "Si -0.195 0.521 53.872", "Ti -2.643 7.786 45.060", "Ti 0.680 7.787 45.338", "Si -1.284 2.340 46.359", "Si 3.286 7.789 45.996", "Ti -0.984 7.785 48.172", "Ti 2.319 7.785 48.453", "Si 0.956 2.338 47.185", "Si 0.352 2.339 49.489", "Si -2.749 2.340 49.140", "Si -3.592 7.784 47.577", "Ti 0.706 7.782 51.285", "Ti 3.947 7.781 51.564", "Si 2.588 2.337 50.338", "Si 2.124 2.336 52.676", "Si -1.013 2.336 52.304", "Si -1.943 7.781 50.748", "Si -3.331 7.780 53.500", "Si -0.195 7.780 53.872"]}, "notes_on_the_results": {"warnings": ["On some of the other sites r²SCAN's Fermi level reaches a band edge, which limits their shifts.", "In r²SCAN a site about halfway to the interior of Si differs from the like site there by −0.13 eV, so that reference depends on its depth or its neighbours."]}, "run_times": ["r²SCAN relaxation in our DFT code, 31 runs (230 to 231 atoms): 370 to 1,389 s each on 16 vCPUs (AMD EPYC, Intel Xeon).", "search of the dopant's sites with the learned potential PET-MAD (230 atoms): 899 s on 16 vCPUs (Intel Xeon).", "r²SCAN single point in our DFT code, 23 runs (2 to 230 atoms): 3 to 922 s each on 16 vCPUs (AMD EPYC).", "r²SCAN single point in our DFT code, 7 runs (230 to 460 atoms): 244 to 553 s each on 32 vCPUs (AMD EPYC).", "HSE06 single point in our DFT code, 6 runs (230 atoms): 311 to 1,034 s each on 60 vCPUs (AMD EPYC, Intel Xeon).", "HSE06 single point in our DFT code, 6 runs (230 atoms): 184 to 268 s each on 32 vCPUs (AMD EPYC).", "r²SCAN relaxation in our DFT code, 4 runs (460 atoms): 509 to 539 s each on 32 vCPUs (AMD EPYC).", "r²SCAN band edges of a bulk crystal in our DFT code, 2 runs (2 atoms): 5 s each on 16 vCPUs (AMD EPYC).", "HSE06 band edges of a bulk crystal in our DFT code (2 atoms): 7 s on 16 vCPUs (AMD EPYC)."]}